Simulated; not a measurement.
{"formula": "Li2AgUSe4", "space_group": "P2/m", "property": "electric field gradients and quadrupole couplings", "method": {"name": "r²SCAN", "program": "dft", "known_error": "In our tests on 74 crystals, none a known magnet or with a U, 83 quadrupole couplings lay typically 10% from the measured ones, but small ones can be far off, and in four salts with nearly degenerate d orbitals Fe's Mössbauer splittings were mostly 1.6 to 3 times too large."}, "notes": ["The gradients are for atoms at rest. Vzz is the tensor's principal value of largest size. A coupling is the size of eQVzz/h, for the isotope's tabulated quadrupole moment Q (Stone, IAEA, INDC(NDS)-0833, 2021). A site's number counts its element's sites in the structure's order.", "Spin–orbit coupling is left out, which can move the gradients at and beside U. In our tests it moved some heavy elements' by next to nothing, and Bi's in Bi₂Se₃ by over half.", "The gradients are those of the magnetic state, whose order, uneven filling of the orbitals or slight distortion can give a site a gradient or an asymmetry that the structure's symmetry forbids. Where it makes a site's atoms differ, the largest is given. An NQR line leaves out the hyperfine field of that order, which would split it.", "The remaining notes are on the crystal's structure and ground state.", "A partly filled 5f shell has several states in r²SCAN, and a calculation can end in one that is up to 0.1 eV per atom above the lowest, with another gap and another ranking of the magnetic orders.", "The ground state's moments on uranium are the spins alone, without the orbital moments that spin–orbit coupling brings. The real moments on uranium, and their order, may be quite different, or they may vanish.", "r²SCAN puts the filled 5f levels of uranium too high and the empty ones too low, which can close a gap.", "r²SCAN can give a metal moments that are too large, or that the real one lacks, and can choose the wrong order."], "caution": "Some of these results are doubtful; see the notes after them.", "values": {"sites": {"Li1": {"Vzz_1e21_V_per_m2": -0.08, "asymmetry": 0.15, "Vzz_axis": "towards a neighbouring Se", "isotope": "7Li", "quadrupole_coupling_size_MHz": 0.077, "highest_NQR_line_MHz": 0.039}, "Li2": {"Vzz_1e21_V_per_m2": 0.03}, "Ag": {"Vzz_1e21_V_per_m2": 1.67, "asymmetry": 0.57}, "U": {"Vzz_1e21_V_per_m2": null}, "Se1": {"Vzz_1e21_V_per_m2": -8.05, "asymmetry": 0.15}, "Se2": {"Vzz_1e21_V_per_m2": 8.94, "asymmetry": 0.16}}}, "structure": {"cell": {"a": 6.576, "b": 4.106, "c": 6.86, "beta": 107.55}, "sites": [["Li", "1a", 0, 0, 0], ["Li", "1e", 0.5, 0.5, 0], ["Ag", "1f", 0, 0.5, 0.5], ["U", "1g", 0.5, 0, 0.5], ["Se", "2m", 0.2586, 0, 0.7581], ["Se", "2n", 0.2531, 0.5, 0.2519]], "relaxed_in": "r²SCAN", "starting_structure": "a calculated one from the Alexandria database"}, "ground_state": {"method": "r²SCAN", "program": "dft", "energy_above_hull_meV_per_atom": 35, "magnetic_order": "antiferromagnetic", "kind_of_order_is_decided_in_this_method": false}, "notes_on_the_results": {"notes": ["In 10²¹ V/m², Vzz comes out as −13.1 (asymmetry 0.83) at U. That isn't given as a value, since the f shell may be partly filled, and this calculation can't be relied on for which of its orbitals are filled.", "At Ag, Se1 and Se2, a coarser mesh of k-points may change the gradient by up to a quarter, or by 0.04 × 10²¹ V/m² where it is small.", "At Li2 the asymmetry comes out as 0.37, with Vzz at 27° to its shortest bond (to Se), and 7Li's coupling and highest NQR line as 0.025 and 0.013 MHz. Only Vzz is given as a value, and it shows only that the gradient is near zero, since in a metal so small a one may be mostly the k-mesh's noise.", "Where the asymmetry is near 1, Vzz's sign and axis say little.", "The remaining notes are on the crystal's structure and ground state.", "The magnetic order is undecided, since the lowest states are too close to rank with confidence."]}, "run_times": {"this_property": ["r²SCAN single point with electric field gradients, 2 runs (16 atoms, spin-polarised): 54 s (252 k-points) and 1.8 min (512 k-points) on 16 vCPUs (Intel Xeon)."]}}